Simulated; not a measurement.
{"material": "amorphous SiO₂/largely crystalline HfO₂ with an oxide layer of 75% Ba and 25% Ag", "family": "dipole layers between amorphous silica and largely crystalline hafnia", "design": {"dopant": "Ba", "codopant": "Ag", "share": 25}, "added_cations_1e14_per_cm2": {"Ag": 1.81, "Ba": 5.44}, "method": "Learned potentials made this structure. NEP89 quenched the two films, and PET-MAD relaxed them, and then, with every mass set to 25 u, melted the middle of the stack at 5000 K, held it at 3200 K for 4.5 ps, cooled it to 1400 K in 9 ps and then to 100 K, and relaxed it. r²SCAN at 500 eV (PAW, Γ point, dipole correction) then relaxed it for up to 12 steps, towards 0.12 eV/Å. Atoms tagged 0 stayed where the potentials put them, and those tagged 2 moved as one body. The undoped stacks' and crystalline oxides' values were calculated beforehand in the DFT code, with the same PAW files. A threshold shift is the vacuum step of a blank, which is the same stack with a layer of HfO₂, less this stack's.", "check_against_measurements": "This method missed its check: for six elements, differences between mean shifts were 0.32 V off, where 0.25 was allowed and predicting no change gives 0.44. That supports a large change's direction, and not its size. The other quantities are unchecked. No measured shift was compared for Ag. No measured shift was compared for Ba.", "limits": "There is no silicon channel, gate metal or fixed charge, and the layer was put at the interface by hand. The potentials have no explicit long-range electrostatics. PET-MAD's energies favour large dipoles more than r²SCAN's do, so it probably exaggerates differences between layers. The slab's free faces can set its gap. The melt's height is fixed by an assumed volume for each oxide, which the added thickness mostly repeats.", "note": "This is one small glass. Its step scatters from glass to glass by 0.6 to 1.2 V, depending on the layer, so only the mean of many is a prediction. A state's shares are as the DFT code divides it among the atoms, and another division would give other shares.", "zero_of_the_shifts": "The blank only adds HfO₂ to HfO₂, which should shift nothing, yet its vacuum step lies 0.26 ± 0.05 V from that of the stack with no layer, for an unknown cause. So the zero of these shifts is unsure by about that much, and those from the blank were mostly more negative than the measured ones.", "threshold_shift_of_all_cells_V": {"mean": -1.365, "standard_error": 0.095, "cells": 126, "mean_from_the_stack_with_no_layer": -1.102}, "r2SCAN": {"vacuum_step_hafnia_less_silica_eV": -0.271, "slab_gap_eV": 3.329, "highest_filled_state_shares": {"Si": 0.01, "O": 0.44, "Hf": 0.02, "Ba": 0.01, "Ag": 0.52}, "lowest_empty_state_shares": {"Si": 0.08, "O": 0.54, "Hf": 0.06, "Ba": 0.14, "Ag": 0.18}, "threshold_shift_V": -1.811, "largest_force_left_eV_per_angstrom": 0.119, "dopants": {"Ag": {"effective_coordination_number": 2.74, "oxygen_bond_angstrom": 2.253, "share_of_its_oxygens_on_Si": 0.71, "share_of_its_oxygens_on_Hf": 0.29}, "Ba": {"effective_coordination_number": 4.84, "oxygen_bond_angstrom": 2.694, "share_of_its_oxygens_on_Si": 0.61, "share_of_its_oxygens_on_Hf": 0.39}}, "Si_O_Si_bridges": 44, "oxygens_on_one_Si": 8, "O_O_bonds": 0}, "structure_from_the_learned_potentials": {"cell_angstrom": [10.5, 10.5, 29.0], "elements": "Si Si Si O O Si O Si O O O O O Si O Si O Si O O O Si O O Si O O O O O Si Si Si O Si Si O Si O O O O Si O Si O O O O O Si Si O O O Si Si O O O Si O O Si O O O O O O O O Hf O O O Hf O O O O O O O O O O O Hf Hf O O O O Hf O Hf Hf Hf Hf Hf O O O O Hf O Hf O Hf Hf O O O O Hf O O Hf O Hf Hf Hf O O Hf Hf O Hf Hf O O O O Hf O O O O O O O O O Ba O O Ba O O O Ag Ag Ba Ba Ba Ba O O", "tags": "100000100111101010100010000011111100110000011010001111111110111101101000122212212212222111111221112121211212122211211122211221112212212111221221111111111111111", "positions_angstrom": [[9.382, 5.783, 10.498], [4.351, 6.326, 8.627], [2.448, 8.462, 7.778], [2.838, 4.144, 5.938], [7.627, 9.33, 5.08], [5.653, 1.527, 7.528], [5.126, 0.789, 8.856], [7.677, 0.293, 5.775], [6.146, 0.677, 6.208], [2.206, 2.725, 14.54], [9.412, 5.862, 12.118], [3.858, 6.316, 10.189], [4.032, 8.488, 13.109], [7.079, 5.138, 5.88], [8.47, 10.154, 11.632], [1.261, 4.443, 6.188], [2.067, 4.426, 10.161], [0.442, 7.311, 6.129], [4.449, 9.562, 10.741], [1.574, 8.473, 6.395], [0.241, 3.421, 5.387], [9.214, 2.897, 5.703], [0.352, 6.781, 14.219], [8.537, 1.519, 5.044], [8.112, 7.9, 5.71], [5.745, 7.101, 8.469], [7.882, 7.853, 7.331], [10.353, 6.924, 7.58], [0.828, 2.301, 9.437], [0.448, 0.096, 10.819], [10.477, 7.868, 8.952], [9.421, 10.328, 10.351], [0.414, 5.798, 12.983], [0.052, 6.802, 10.127], [7.291, 6.694, 8.32], [4.309, 4.074, 6.617], [6.211, 9.759, 12.713], [7.357, 0.452, 12.57], [3.362, 9.729, 8.126], [4.557, 2.524, 6.929], [8.149, 4.062, 5.319], [8.451, 0.153, 7.193], [8.473, 1.536, 8.061], [9.396, 8.999, 9.388], [3.913, 10.441, 9.498], [7.405, 5.312, 7.472], [1.418, 8.549, 8.996], [3.285, 7.091, 7.692], [7.002, 2.208, 8.131], [9.685, 7.836, 5.276], [4.529, 9.85, 12.438], [0.971, 2.714, 13.531], [7.976, 6.372, 9.799], [1.812, 6.059, 12.133], [6.818, 1.854, 12.126], [8.828, 1.742, 14.922], [1.392, 1.4, 10.662], [8.917, 1.119, 9.533], [1.417, 2.23, 12.032], [4.376, 4.826, 8.051], [2.95, 5.307, 11.197], [9.831, 4.357, 9.904], [4.041, 4.61, 12.142], [0.797, 3.897, 9.311], [0.984, 4.418, 7.808], [2.866, 0.986, 10.145], [4.039, 0.779, 12.9], [9.368, 2.627, 7.301], [7.982, 0.511, 14.115], [7.318, 6.586, 5.146], [1.026, 5.926, 5.55], [5.529, 4.662, 5.691], [1.261, 9.901, 19.793], [3.801, 6.383, 22.133], [6.289, 1.136, 23.893], [3.802, 9.882, 22.135], [6.615, 2.856, 19.83], [6.331, 6.383, 21.936], [1.084, 6.379, 21.957], [5.193, 4.563, 20.191], [6.288, 4.634, 23.89], [3.489, 1.129, 23.953], [5.199, 1.078, 20.322], [8.728, 8.13, 23.956], [1.043, 4.629, 23.913], [6.288, 8.139, 23.886], [9.058, 2.876, 22.141], [7.698, 1.096, 19.984], [6.578, 9.822, 19.789], [3.877, 8.278, 18.34], [5.165, 8.176, 20.258], [2.396, 4.857, 19.43], [4.897, 6.418, 18.338], [6.33, 9.89, 21.932], [2.34, 6.38, 23.536], [10.447, 9.796, 18.263], [1.175, 6.402, 19.882], [9.1, 4.617, 18.805], [10.176, 1.128, 22.436], [9.112, 1.106, 18.423], [7.581, 9.881, 23.521], [2.458, 1.151, 20.224], [1.085, 9.881, 21.955], [7.713, 4.631, 20.228], [3.083, 7.952, 16.609], [2.34, 2.878, 23.536], [8.001, 3.089, 14.992], [10.173, 4.627, 22.439], [7.646, 8.04, 19.901], [7.581, 6.38, 23.523], [2.34, 9.88, 23.537], [9.058, 9.878, 22.139], [2.392, 7.994, 19.677], [4.063, 4.504, 16.314], [6.333, 2.879, 21.933], [1.357, 2.901, 19.785], [0.033, 3.018, 18.255], [10.472, 4.59, 20.353], [7.581, 2.877, 23.522], [3.488, 8.13, 23.952], [4.92, 4.632, 22.417], [4.082, 4.404, 18.221], [6.413, 6.349, 19.766], [1.085, 2.874, 21.954], [3.804, 2.881, 22.137], [9.095, 8.091, 18.422], [3.902, 1.103, 18.788], [10.394, 6.322, 18.35], [4.918, 8.134, 22.415], [4.921, 1.132, 22.416], [10.442, 1.157, 20.142], [1.044, 8.131, 23.913], [8.727, 4.627, 23.954], [10.418, 8.16, 20.295], [10.174, 8.13, 22.438], [5.283, 2.698, 18.285], [8.034, 2.951, 18.305], [7.902, 9.882, 18.2], [1.045, 1.132, 23.913], [8.731, 1.126, 23.955], [7.825, 6.133, 18.172], [9.058, 6.38, 22.144], [3.487, 4.632, 23.951], [5.202, 9.907, 18.2], [6.781, 9.14, 15.696], [2.766, 2.696, 18.258], [9.008, 8.073, 16.447], [6.073, 7.088, 12.087], [6.426, 6.873, 14.451], [2.65, 10.087, 18.259], [0.364, 4.229, 13.4], [1.219, 3.001, 16.411], [4.898, 2.458, 11.145], [0.752, 9.099, 15.742], [3.58, 6.447, 14.707], [4.837, 2.793, 14.322], [8.394, 5.669, 15.31], [9.211, 1.057, 16.359], [10.253, 1.763, 14.057]]}, "structure_after_r2SCAN": {"cell_angstrom": [10.5, 10.5, 29.0], "elements": "Si Si Si O O Si O Si O O O O O Si O Si O Si O O O Si O O Si O O O O O Si Si Si O Si Si O Si O O O O Si O Si O O O O O Si Si O O O Si Si O O O Si O O Si O O O O O O O O Hf O O O Hf O O O O O O O O O O O Hf Hf O O O O Hf O Hf Hf Hf Hf Hf O O O O Hf O Hf O Hf Hf O O O O Hf O O Hf O Hf Hf Hf O O Hf Hf O Hf Hf O O O O Hf O O O O O O O O O Ba O O Ba O O O Ag Ag Ba Ba Ba Ba O O", "tags": "100000100111101010100010000011111100110000011010001111111110111101101000122212212212222111111221112121211212122211211122211221112212212111221221111111111111111", "positions_angstrom": [[9.398, 5.705, 10.453], [4.351, 6.326, 8.627], [2.448, 8.462, 7.778], [2.838, 4.144, 5.938], [7.627, 9.33, 5.08], [5.653, 1.527, 7.528], [5.136, 0.762, 8.846], [7.677, 0.293, 5.775], [6.146, 0.677, 6.208], [2.057, 2.383, 14.448], [9.384, 5.705, 12.069], [3.806, 6.258, 10.162], [4.054, 7.939, 12.859], [7.079, 5.138, 5.88], [8.445, 9.979, 11.546], [1.261, 4.443, 6.188], [2.123, 4.26, 10.07], [0.442, 7.311, 6.129], [4.421, 9.405, 10.656], [1.574, 8.473, 6.395], [0.241, 3.421, 5.387], [9.214, 2.897, 5.703], [0.338, 6.515, 14.185], [8.537, 1.519, 5.044], [8.112, 7.9, 5.71], [5.745, 7.101, 8.469], [7.882, 7.853, 7.331], [10.353, 6.924, 7.58], [0.849, 2.186, 9.326], [0.43, -0.003, 10.744], [10.489, 7.832, 8.957], [9.393, 10.256, 10.296], [0.362, 5.56, 12.942], [0.046, 6.761, 10.129], [7.291, 6.694, 8.32], [4.309, 4.074, 6.617], [6.199, 9.296, 12.567], [7.236, 0.081, 12.49], [3.362, 9.729, 8.126], [4.557, 2.524, 6.929], [8.149, 4.062, 5.319], [8.451, 0.153, 7.193], [8.473, 1.536, 8.061], [9.383, 8.954, 9.305], [3.938, 10.398, 9.499], [7.405, 5.312, 7.472], [1.43, 8.506, 9.007], [3.285, 7.091, 7.692], [7.002, 2.208, 8.131], [9.685, 7.836, 5.276], [4.505, 9.388, 12.365], [0.813, 2.472, 13.459], [7.999, 6.32, 9.768], [1.742, 5.786, 12.07], [6.604, 1.463, 12.101], [8.714, 1.297, 14.834], [1.372, 1.298, 10.588], [8.9, 1.09, 9.532], [1.317, 2.143, 11.94], [4.376, 4.826, 8.051], [2.936, 5.178, 11.116], [9.869, 4.281, 9.867], [4.053, 4.486, 12.026], [0.814, 3.788, 9.263], [0.984, 4.418, 7.808], [2.889, 0.921, 10.188], [4.0, 0.215, 13.072], [9.368, 2.627, 7.301], [7.842, 0.1, 14.033], [7.318, 6.586, 5.146], [1.026, 5.926, 5.55], [5.529, 4.662, 5.691], [1.066, 9.24, 19.601], [3.588, 5.726, 21.927], [6.075, 0.48, 23.686], [3.588, 9.226, 21.929], [6.402, 2.194, 19.623], [6.118, 5.726, 21.73], [0.87, 5.722, 21.751], [4.98, 3.891, 19.977], [6.074, 3.978, 23.684], [3.276, 0.472, 23.747], [4.998, 0.441, 20.118], [8.515, 7.474, 23.75], [0.83, 3.973, 23.707], [6.075, 7.483, 23.68], [8.845, 2.219, 21.935], [7.502, 0.448, 19.811], [6.374, 9.19, 19.588], [3.7, 7.65, 18.14], [4.954, 7.548, 20.055], [2.174, 4.21, 19.248], [4.689, 5.779, 18.173], [6.117, 9.233, 21.726], [2.127, 5.723, 23.33], [10.247, 9.164, 18.096], [0.945, 5.749, 19.675], [8.871, 3.968, 18.605], [9.962, 0.471, 22.23], [8.925, 0.464, 18.259], [7.368, 9.224, 23.314], [2.254, 0.494, 20.042], [0.872, 9.224, 21.749], [7.487, 3.989, 20.016], [2.994, 7.394, 16.379], [2.127, 2.222, 23.33], [7.804, 2.586, 15.021], [9.96, 3.971, 22.232], [7.432, 7.411, 19.686], [7.368, 5.724, 23.317], [2.127, 9.223, 23.331], [8.844, 9.222, 21.933], [2.16, 7.329, 19.42], [3.912, 3.918, 16.186], [6.12, 2.222, 21.727], [1.144, 2.254, 19.604], [-0.181, 2.387, 18.085], [10.246, 3.946, 20.149], [7.368, 2.22, 23.316], [3.275, 7.473, 23.746], [4.706, 3.976, 22.211], [3.871, 3.763, 18.086], [6.217, 5.719, 19.561], [0.872, 2.218, 21.748], [3.59, 2.225, 21.931], [8.903, 7.454, 18.227], [3.685, 0.456, 18.607], [10.186, 5.659, 18.125], [4.705, 7.477, 22.208], [4.707, 0.476, 22.21], [10.241, 0.519, 19.946], [0.831, 7.475, 23.707], [8.514, 3.97, 23.748], [10.203, 7.499, 20.086], [9.961, 7.474, 22.232], [5.077, 2.029, 18.046], [7.822, 2.284, 18.122], [7.707, 9.268, 17.993], [0.831, 0.475, 23.707], [8.517, 0.47, 23.749], [7.623, 5.512, 17.97], [8.845, 5.723, 21.938], [3.274, 3.975, 23.745], [5.008, 9.285, 17.994], [6.66, 8.584, 15.515], [2.561, 2.051, 18.086], [8.858, 7.506, 16.267], [6.085, 6.559, 12.014], [6.354, 6.319, 14.367], [2.436, 9.449, 18.06], [0.221, 4.003, 13.392], [1.022, 2.583, 16.287], [4.712, 2.344, 11.448], [0.687, 8.654, 15.628], [3.538, 5.861, 14.547], [4.886, 2.121, 14.624], [8.4, 5.169, 15.173], [9.188, 0.518, 16.188], [10.053, 1.508, 13.862]]}, "run_times": ["melt and quench of 2 cells with the learned potential PET-MAD, 64 runs (159 atoms): 2,078 to 5,082 s each on 4 vCPUs (AMD EPYC, Intel Xeon).", "r²SCAN relaxation, 126 runs (159 atoms): 127 to 819 s each on 16 vCPUs (AMD EPYC, Intel Xeon).", "HSE06 single point, 4 runs (159 atoms): 568 to 1,014 s each on 16 vCPUs (AMD EPYC, Intel Xeon)."]}